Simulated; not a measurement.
{"formula": "CaIn2O4", "space_group": "Pnma", "property": "refractive index and optical absorption", "method": {"name": "r²SCAN by independent particles, moved to HSE06's gap, without excitons, local fields, phonons or spin–orbit coupling", "program": "dft", "known_error": "In our tests on 54 crystals with direct gaps over 1.2 eV, it missed the refractive index measured below the gap by 3% on average, while Abbe numbers were about a quarter too high, and absorption near the edge was often only half the measured."}, "notes": ["The onsets share the error of HSE06's gap. In our tests on 31 oxides and halides of Zn, Cd, Ga, In, Ge, Sn or Sb, HSE06's gap was nearly always narrower than the measured one, by 0.55 eV on average.", "The remaining notes are on the crystal's structure and ground state.", "The gap in r²SCAN is typically 20 to 30% too narrow, by our tests."], "values": {"refractive_index_at_long_wavelengths": 1.97, "electronic_permittivity": 3.89, "refractive_index_at_589_nm": 2.02, "refractive_index_at_589_nm_by_polarisation": {"along a": 2.0, "along b": 2.03, "along c": 2.02}, "birefringence_at_long_wavelengths": 0.028, "birefringence_at_589_nm": 0.026, "abbe_number": 30, "onset_of_direct_absorption_at_1_per_μm_eV": 3.89, "onset_above_band_gap_eV": 0.36, "onset_of_direct_absorption_at_10_per_μm_eV": 4.64, "direct_absorption_at_589_nm_per_μm": 0, "efficiency_of_an_ideal_solar_cell_0.5_μm_thick_by_direct_absorption_percent": 0.2}, "structure": {"cell": {"a": 9.659, "b": 3.22, "c": 11.322}, "sites": [["Ca", "4c", 0.2446, 0.25, 0.1522], ["In", "4c", 0.0692, 0.25, 0.3867], ["In", "4c", 0.0837, 0.25, 0.8943], ["O", "4c", 0.0874, 0.25, 0.5747], ["O", "4c", 0.2935, 0.25, 0.8226], ["O", "4c", 0.3742, 0.25, 0.5267], ["O", "4c", 0.4738, 0.25, 0.2827]], "relaxed_in": "r²SCAN", "starting_structure": "a calculated one from the Open Quantum Materials Database"}, "ground_state": {"method": "r²SCAN", "program": "dft", "energy_above_hull_meV_per_atom": 0, "magnetic_order": "none"}, "notes_on_the_results": {"notes": ["Every transition is moved up by 0.88 eV, which makes the least direct gap 3.53 eV, as in HSE06. That is also its band gap.", "The transition across r²SCAN's least direct gap, at Γ, is forbidden or nearly so: its Kane energy 2|p|²/m is under 0.01 eV. The first transition at that point whose mean Kane energy is 1 eV or more lies 0.35 eV higher.", "Direct absorption that is under 1 per μm, but can still matter in a thick piece, begins at the least direct gap of 3.53 eV.", "Some polarisation reaches 1 per μm at 3.88 eV, and at 4.11 eV all of them do, a spread of 0.23 eV. By axis, it is first reached at 3.88 eV along a, 3.91 eV along b and 4.11 eV along c.", "Up to 11 eV, the mean ε₂, smoothed, has peaks of 4.6 at 8.8 eV, 4.6 at 9.4 eV and 4.4 at 10.4 eV."]}, "run_times": {"this_property": ["HSE06 single point with band energies (28 atoms, 24 k-points, bands at 6 k-points): 82 s on 16 vCPUs (AMD EPYC).", "r²SCAN single point with independent-particle optics, 2 runs (28 atoms, 60 k-points): 28 s (1 k-point for the optics, 63 empty bands) and 16 min (99 empty bands) on 4 vCPUs (AMD EPYC).", "Together these used 87 vCPU-minutes."]}}